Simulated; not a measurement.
{"formula": "LaNb7O19", "space_group": "P321", "property": "Pockels effect", "method": {"name": "r²SCAN perturbation theory for χ⁽²⁾, the Raman tensors, the Born charges and the vibrations at Γ, in a clamped cell at 0 K and at low optical frequency", "program": "The DFT code, with our own scripts for combining those by Veithen, Gonze and Ghosez's formula", "known_error": "In our tests on ten bulk crystals with gaps over 1.5 eV in r²SCAN, a main entry was typically 16% from the measured one and 0.6 to 1.3 times it, but three or four times off against films of AlN and GaN, and other entries were rougher."}, "notes": ["r is in Voigt's notation, with x along a and z along c. Symmetry gives the entries that aren't listed, and all change sign in the inverted crystal.", "Each largest value is over all polarisations of the light and directions of the field. The field's sense, which isn't given, is the one that makes r positive, and its parts' signs follow that.", "A field E changes the refractive index n by −n³rE/2.", "The remaining notes are on the crystal's structure and ground state.", "The gap in r²SCAN is typically 20 to 30% too narrow, by our tests."], "caution": "The crystal's structure or ground state is in some doubt; see the notes after the results.", "values": {"largest_r_pm_per_V": 3.13, "largest_n3r_pm_per_V": 43.9, "largest_n3r_over_the_permittivity_along_the_field_pm_per_V": 0.72, "of_the_largest_r": {"light_polarised": "at θ = 64° from z and φ = 30° from x", "field": "along b", "electrons_part_pm_per_V": 0.1, "ions_part_pm_per_V": 3.02, "clamped_permittivity_along_the_field": 61.0, "vibrations_that_give_most": [{"frequency_cm-1": 143, "part_pm_per_V": 3.39, "kinetic_energy": "68% on O and 29% on Nb"}]}, "r_pm_per_V": {"r11": -2.41, "r41": -1.5}, "electrons_parts_pm_per_V": {"r11": -0.13, "r41": 0.0}, "ions_parts_pm_per_V": {"r11": -2.28, "r41": -1.5}, "refractive_indices_for_light_polarised": {"across c": 2.407, "along c": 2.441}}, "structure": {"cell": {"a": 6.255, "c": 20.11}, "sites": [["La", "2d", "1/3", "2/3", 0.1537], ["Nb", "2d", "1/3", "2/3", 0.8414], ["Nb", "3e", 0.6448, 0, 0], ["Nb", "3f", 0.359, 0, 0.5], ["Nb", "6g", 0.0004, 0.359, 0.3124], ["O", "2d", "1/3", "2/3", 0.0226], ["O", "2d", "1/3", "2/3", 0.2854], ["O", "2d", "1/3", "2/3", 0.511], ["O", "2d", "1/3", "2/3", 0.6821], ["O", "3e", 0.2429, 0, 0], ["O", "3f", 0.757, 0, 0.5], ["O", "6g", -0.0002, 0.7546, 0.6927], ["O", "6g", 0.0347, 0.4133, 0.4032], ["O", "6g", 0.0537, 0.4287, 0.7907], ["O", "6g", 0.0575, 0.6206, 0.9058]], "relaxed_in": "r²SCAN", "starting_structure": "a measured one from the Crystallography Open Database"}, "ground_state": {"method": "r²SCAN", "program": "dft", "energy_above_hull_meV_per_atom": 0, "magnetic_order": "none"}, "notes_on_the_results": {"notes": ["The electrons' response keeps r²SCAN's own gap, which is about 2.6 eV on its k-mesh, though a mesh can miss the band edges. The cell is clamped, as above its acoustic resonances, so the part that a piezoelectric strain adds is left out.", "An assumed error of 0.06 eV/Å² in the force constants could change the largest r by about 0.32 pm/V.", "The product n³r is largest for about the same light and field as r.", "The ratio of n³r to the clamped permittivity along the field is largest for about the same light and field as r.", "The remaining notes are on the crystal's structure and ground state.", "In a separate calculation of its elastic constants at 0 K, a strain lowered the structure's energy, so it came out mechanically unstable. These values are for it undistorted."]}, "run_times": {"this_property": ["r²SCAN DFPT Raman tensors and χ⁽²⁾ with their ground state (54 atoms, 32 k-points, further k-points of its own for the field's response): 9.3 min on 16 vCPUs (AMD EPYC).", "r²SCAN DFPT Γ-point phonons, permittivity and Born charges with their ground state (54 atoms, 36 k-points, further k-points of its own for the field's response): 8.1 min on 16 vCPUs (AMD EPYC).", "Together these used 4.6 vCPU-hours."]}}